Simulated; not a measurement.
{"fragment": "HCO", "formula": "CHO", "face": "Al₃Sc(111)", "about": "Part of a network of reactions for the thermal atomic layer deposition of Al3Sc on itself. The slab was cut from the crystal at rev-vdW-DF2's lattice (a = 4.094 Å), and is 7.3 Å thick, with its lowest 50% of atoms held and Al and Sc outermost. In rev-vdW-DF2 it had the lowest surface energy of 9 endings of 5 low-index faces that aren't polar, each in its smallest cell, at chemical potentials midway between those of the film's equilibria with its two neighbouring solids. In rev-vdW-DF2's tests of this slab with Cl, CO and an adatom, a finer k-mesh than the energies' moved an energy of adsorption by up to 0.03 eV (2.3%), a wider cell (where the site was the same) by 0.04 eV (2.8%), and more held layers by 0.11 eV (7.6%), where the percentages are of those energies' mean size.", "method": "Plane-wave PAW DFT. rev-vdW-DF2 made the structures and vibrations, from starts that learned potentials proposed, and r²SCAN+rVV10, optB88-vdW and RPBE are single points on those structures. optB88-vdW is close kin to rev-vdW-DF2, so their agreement shows little, and RPBE has no dispersion, so it binds large fragments too weakly. A star marks what is adsorbed. Each fragment is alone in its cell on a clean face, where a film that grows is crowded and rough. Energies are electronic, with no zero-point energy unless they say so. The slab is Al48Sc16, with its lowest 32 atoms held, in a cell of 1.16 nm² by 22.5 Å, with a dipole correction. Its k-mesh is 2×2 shifted for structures and 3×3 shifted for energies, which are extrapolated from a Gaussian smearing of 0.2 eV. Each energy had a search for lower electronic states. rev-vdW-DF2's also tested for a magnet, and the other methods have spin only where it found one. Free molecules and solids were relaxed in rev-vdW-DF2 too, in cells and meshes of their own, and each method has one cutoff for them and the slab. Atoms count as bonded within 1.22 times the sum of their covalent radii plus 0.1 Å, and hollows of different stacking aren't told apart. Wavenumbers are with the slab held still, so by the reduced mass the stretch of a bond to one of its atoms is too low, by up to about half where that atom is much the lighter.", "search": "The learned potential PET-MAD relaxed 40 starts, which were made by docking it at random sites. It then tried 16 changes to the lowest. Another learned potential relaxed 96 more starts. DFT relaxed 5 of the proposed structures.", "known_errors": ["Against 9 binding energies of H, O and small molecules on Ru, Rh and Ir, derived from measurements, the mean absolute error was 0.33 eV (29% of the mean size) in rev-vdW-DF2, 0.49 (43%) in r²SCAN+rVV10, 0.33 (29%) in optB88-vdW and 0.29 (25%) in RPBE. In rev-vdW-DF2, all of them were too strong. RPBE's error is mostly that of NH₃ and two alkanes, which it binds too weakly or not at all. In rev-vdW-DF2, 7 differences between them of over 0.2 eV (0.61 on average) were 25% off, and 100% had the right sign. So rev-vdW-DF2 missed our pass mark (0.2 eV and 25%, with differences under 50% off and 85% right in sign). Trends between faces are barely tested. No measured case had a halogen, a precursor or a large ligand, or was on Mo or a compound.", "A random 75 early fragments were searched again, about three times as hard and from another seed. In rev-vdW-DF2 that found a state over 0.1 eV lower (3% of a mean formation energy) in 6 of them, by at most 0.8 eV. The larger ones among them had had about 50 to 65 starts on PET-MAD, where later ones have 112."], "first_starts_that_became_something_else_on_PET-MAD": {"CO* + H*": 1}, "formation_energy_eV": {"reaction": "CH4(g) + H2O(g) → HCO* + 2.5 H2(g)", "rev-vdW-DF2": 0.96, "r²SCAN+rVV10": 1.13, "optB88-vdW": 0.82, "RPBE": 1.71, "range": "0.89 eV, 77% of their mean size (0.31 eV without RPBE)", "signs": "agree"}, "in_rev-vdW-DF2": {"bonded": "C to 1 Al and 1 Sc; O to 1 Al and 1 Sc", "bonds_to_the_slab_Å": {"C1–Al(s)": [1.96], "C1–Sc(s)": [2.32], "O3–Al(s)": [1.87], "O3–Sc(s)": [2.18]}, "own_bonds_Å": {"C1–H2": 1.1, "C1–O3": 1.4}, "bader_charge_e": -1.75, "bader_charges_e": {"C1": -0.47, "H2": 0.04, "O3": -1.32}, "work_function_eV": {"clean": 4.43, "with_it": 4.41}, "d_band_centre_of_the_bonded_atoms_when_clean_eV": 1.95, "largest_move_of_a_slab_atom_Å": 0.19, "wavenumbers_cm-1": "218 256 362 376 523 593 958 1211 2985", "poses_and_their_eV_above_it_on_the_structures_mesh": [["C to 1 Al and 1 Sc; O to 1 Al and 1 Sc", 0.0], ["C to 1 Al and 1 Sc; O to 1 Al and 1 Sc", 0.06], ["C to 2 Al and 1 Sc; O to 1 Sc", 0.13], ["C to 2 Al and 1 Sc; O to 2 Al and 1 Sc", 0.33]], "structure_Å": "C1 0.00 0.00 1.36; H2 0.05 0.48 2.35; O3 0.77 -1.17 1.31; Sc(s) 1.75 0.12 -0.15; Al(s) -1.29 0.24 -0.10; Al(s) 0.28 -2.45 0.04"}, "run_times": ["a search for a fragment's poses with the learned potential PET-MAD (67 atoms): 100 s on 16 vCPUs (Intel Xeon).", "relaxations with a learned potential, and not DFT (67 atoms): 13 s on one shared H100.", "rev-vdW-DF2 relaxation of a slab, 6 runs (64 to 67 atoms): 17 to 187 s each on 16 vCPUs (AMD EPYC, Intel Xeon).", "rev-vdW-DF2 single point on a slab, with a search for lower electronic states, 3 runs (64 to 67 atoms): 12 to 355 s each on 16 vCPUs (AMD EPYC, Intel Xeon).", "r²SCAN+rVV10 single point on a slab, with a search for lower electronic states, 2 runs (64 to 67 atoms): 60 to 69 s each on 16 vCPUs (AMD EPYC).", "optB88-vdW single point on a slab, with a search for lower electronic states, 2 runs (64 to 67 atoms): 20 to 29 s each on 16 vCPUs (AMD EPYC).", "RPBE single point on a slab, with a search for lower electronic states, 2 runs (64 to 67 atoms): 25 to 52 s each on 16 vCPUs (AMD EPYC, Intel Xeon).", "rev-vdW-DF2 force constants of an adsorbate by finite differences in the DFT code (67 atoms): 122 s on 16 vCPUs (AMD EPYC)."]}